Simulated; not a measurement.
{"material": "amorphous SiO₂/largely crystalline HfO₂ with an oxide layer of 50% Sr and 50% Zr", "family": "dipole layers between amorphous silica and largely crystalline hafnia", "design": {"dopant": "Zr", "codopant": "Sr", "share": 50}, "added_cations_1e14_per_cm2": {"Sr": 3.63, "Zr": 3.63}, "method": "Learned potentials made this structure. NEP89 quenched the two films, and PET-MAD relaxed them, and then, with every mass set to 25 u, melted the middle of the stack at 5000 K, held it at 3200 K for 4.5 ps, cooled it to 1400 K in 9 ps and then to 100 K, and relaxed it. r²SCAN at 500 eV (PAW, Γ point, dipole correction) then relaxed it for up to 12 steps, towards 0.12 eV/Å. Atoms tagged 0 stayed where the potentials put them, and those tagged 2 moved as one body. The undoped stacks' and crystalline oxides' values were calculated beforehand in the DFT code, with the same PAW files. A threshold shift is the vacuum step of a blank, which is the same stack with a layer of HfO₂, less this stack's.", "check_against_measurements": "This method missed its check: for six elements, differences between mean shifts were 0.32 V off, where 0.25 was allowed and predicting no change gives 0.44. That supports a large change's direction, and not its size. The other quantities are unchecked. Measured with Sr alone, in other stacks: the most negative of five caps of unknown dose (Kirsch et al., Applied Physics Letters, 2008), whose shifts were 0.25 to 0.6 V in size (Sivasubramani et al., VLSI Symposium 2007). No measured shift was compared for Zr.", "limits": "There is no silicon channel, gate metal or fixed charge, and the layer was put at the interface by hand. The potentials have no explicit long-range electrostatics. PET-MAD's energies favour large dipoles more than r²SCAN's do, so it probably exaggerates differences between layers. The slab's free faces can set its gap. The melt's height is fixed by an assumed volume for each oxide, which the added thickness mostly repeats.", "note": "This is one small glass. Its step scatters from glass to glass by 0.6 to 1.2 V, depending on the layer, so only the mean of many is a prediction. A state's shares are as the DFT code divides it among the atoms, and another division would give other shares.", "zero_of_the_shifts": "The blank only adds HfO₂ to HfO₂, which should shift nothing, yet its vacuum step lies 0.26 ± 0.05 V from that of the stack with no layer, for an unknown cause. So the zero of these shifts is unsure by about that much, and those from the blank were mostly more negative than the measured ones.", "threshold_shift_of_all_cells_V": {"mean": -0.602, "standard_error": 0.078, "cells": 128, "mean_from_the_stack_with_no_layer": -0.338}, "r2SCAN": {"vacuum_step_hafnia_less_silica_eV": -0.693, "slab_gap_eV": 4.278, "highest_filled_state_shares": {"O": 0.94, "Si": 0.03, "Hf": 0.01, "Sr": 0.02, "Zr": 0.01}, "lowest_empty_state_shares": {"O": 0.54, "Si": 0.09, "Hf": 0.22, "Sr": 0.11, "Zr": 0.04}, "threshold_shift_V": -0.947, "largest_force_left_eV_per_angstrom": 0.084, "dopants": {"Sr": {"effective_coordination_number": 4.91, "oxygen_bond_angstrom": 2.472, "share_of_its_oxygens_on_Si": 0.5, "share_of_its_oxygens_on_Hf": 0.44}, "Zr": {"effective_coordination_number": 5.29, "oxygen_bond_angstrom": 2.087, "share_of_its_oxygens_on_Si": 0.47, "share_of_its_oxygens_on_Hf": 0.47}}, "Si_O_Si_bridges": 42, "oxygens_on_one_Si": 13, "O_O_bonds": 0}, "HSE06_on_that_structure": {"vacuum_step_hafnia_less_silica_eV": -0.79, "slab_gap_eV": 5.289}, "structure_from_the_learned_potentials": {"cell_angstrom": [10.5, 10.5, 29.0], "elements": "O O Si O Si O Si O O O O Si O Si O O Si O O O O O O Si O O O O Si O O O Si Si Si O O Si O O Si O Si O O Si Si O O Si O Si Si O Si Si O O O O O O O O O O O Si O O Si Si O O Hf Hf O O O Hf Hf O O O O Hf Hf O Hf O Hf Hf O O O O O O O Hf Hf O O O O O O O O O Hf Hf O O O Hf Hf O O Hf O Hf O O O O Hf O Hf Hf O Hf Hf O O O O O Hf O Hf O O O O Sr Zr O O Zr O O O O Sr O O O Sr O Sr O Zr Zr", "tags": "00001100111011010101000000110000100001011011001110101111010001100100101011122122111212212221211121221111211112211212122221222111222112221212122111111111111111111111", "positions_angstrom": [[2.664, 7.051, 7.383], [5.564, 3.476, 7.855], [6.219, 0.589, 6.885], [2.446, 10.055, 8.795], [4.065, 4.681, 12.602], [8.021, 10.449, 10.468], [6.163, 3.412, 6.354], [1.375, 8.033, 5.35], [4.712, 0.942, 15.176], [6.74, 6.482, 9.957], [9.738, 8.359, 11.467], [8.824, 4.387, 7.172], [4.797, 3.321, 10.22], [5.8, 2.533, 11.304], [7.292, 1.156, 7.997], [0.626, 5.851, 11.173], [5.41, 6.345, 5.861], [4.146, 7.069, 9.745], [6.736, 7.254, 5.551], [0.022, 10.278, 9.799], [0.376, 8.959, 7.602], [8.032, 5.595, 7.852], [9.531, 3.603, 8.412], [0.558, 3.048, 8.434], [3.46, 4.846, 8.433], [6.916, 9.828, 6.15], [5.174, 3.458, 12.564], [7.332, 2.64, 10.386], [0.179, 8.973, 6.004], [4.008, 6.889, 5.167], [3.392, 2.081, 8.455], [5.607, 4.732, 5.537], [1.21, 4.307, 11.366], [7.649, 8.38, 6.342], [3.836, 6.4, 8.31], [9.908, 4.815, 6.032], [5.872, 1.86, 5.888], [9.571, 9.951, 11.06], [5.21, 6.528, 7.459], [1.244, 7.969, 9.853], [7.682, 9.183, 15.448], [7.77, 8.082, 7.952], [5.406, 6.939, 10.767], [9.358, 6.773, 9.564], [9.162, 8.438, 5.704], [3.307, 0.58, 7.832], [7.916, 6.776, 8.89], [4.326, 0.124, 12.627], [6.846, 7.915, 15.956], [0.934, 4.253, 5.926], [0.446, 3.676, 12.57], [4.21, 3.451, 8.718], [7.178, 1.162, 9.645], [5.702, 0.916, 10.405], [1.049, 9.323, 8.995], [3.659, 0.248, 14.095], [0.987, 2.714, 5.304], [6.664, 1.65, 12.629], [1.383, 4.032, 7.456], [1.86, 5.415, 5.293], [4.829, 0.07, 7.581], [1.044, 3.345, 9.971], [9.855, 0.332, 12.316], [2.594, 0.757, 6.377], [7.766, 3.491, 6.373], [9.214, 8.994, 15.254], [0.278, 0.039, 5.497], [2.464, 6.873, 5.763], [5.016, 5.931, 11.984], [0.528, 1.597, 7.686], [0.015, 7.192, 10.576], [1.073, 1.298, 6.156], [4.38, 6.942, 16.124], [8.848, 1.803, 14.605], [8.87, 5.099, 19.577], [2.453, 8.731, 23.413], [0.983, 8.734, 22.019], [2.167, 5.16, 18.269], [8.954, 8.742, 21.812], [2.455, 1.729, 23.412], [8.963, 8.885, 19.648], [7.196, 10.465, 16.439], [7.051, 5.613, 18.986], [1.307, 10.482, 23.833], [2.003, 10.496, 16.529], [2.454, 5.227, 23.41], [10.371, 3.48, 22.297], [7.81, 0.232, 19.486], [7.708, 5.232, 23.397], [3.752, 6.98, 23.782], [5.117, 6.981, 22.307], [6.154, 3.843, 17.72], [3.751, 10.48, 23.788], [10.096, 3.507, 20.221], [10.299, 8.802, 18.208], [4.73, 8.866, 17.886], [8.954, 1.731, 21.815], [5.027, 10.336, 20.126], [0.986, 5.23, 22.014], [5.115, 10.481, 22.309], [3.562, 5.413, 19.734], [7.96, 3.242, 18.762], [2.417, 1.27, 14.232], [6.67, 5.365, 16.478], [3.7, 8.735, 21.827], [4.826, 7.039, 20.134], [9.862, 6.982, 20.095], [4.527, 3.529, 20.098], [1.772, 6.941, 16.396], [6.229, 8.732, 22.013], [5.118, 3.48, 22.306], [3.892, 1.609, 19.651], [2.228, 6.995, 20.007], [6.232, 1.729, 22.02], [9.927, 5.489, 17.958], [10.373, 6.981, 22.295], [3.556, 8.684, 19.749], [9.004, 6.984, 23.765], [6.561, 10.479, 23.831], [7.706, 8.732, 23.398], [8.957, 5.233, 21.812], [6.103, 6.937, 17.66], [1.307, 3.481, 23.833], [9.003, 10.484, 23.775], [3.703, 1.728, 21.826], [7.04, 2.857, 16.224], [1.159, 0.038, 18.389], [5.809, 8.309, 11.496], [7.709, 1.73, 23.403], [10.369, 10.484, 22.3], [3.752, 3.477, 23.782], [6.256, 10.285, 18.326], [9.145, 1.802, 19.596], [6.232, 5.232, 22.012], [6.562, 3.485, 23.828], [1.31, 6.978, 23.828], [2.522, 1.85, 18.242], [9.002, 3.483, 23.768], [0.905, 6.882, 18.36], [3.703, 5.227, 21.826], [3.101, 8.479, 16.359], [0.985, 1.732, 22.018], [6.563, 6.983, 23.826], [7.273, 8.391, 18.657], [4.662, 5.422, 18.059], [9.702, 3.419, 16.448], [6.138, 10.136, 12.167], [2.223, 8.632, 18.216], [5.418, 1.633, 18.28], [3.133, 5.146, 16.357], [10.253, 0.013, 20.183], [4.338, 3.46, 16.576], [2.803, 4.496, 11.634], [1.779, 3.594, 15.942], [0.244, 0.057, 14.516], [2.511, 10.483, 19.919], [3.802, 5.075, 14.142], [10.221, 1.468, 17.954], [9.05, 2.53, 12.275], [3.263, 9.223, 14.514], [5.946, 6.356, 14.378], [6.952, 9.763, 14.005], [6.937, 1.474, 14.908], [2.947, 2.014, 16.189]]}, "structure_after_r2SCAN": {"cell_angstrom": [10.5, 10.5, 29.0], "elements": "O O Si O Si O Si O O O O Si O Si O O Si O O O O O O Si O O O O Si O O O Si Si Si O O Si O O Si O Si O O Si Si O O Si O Si Si O Si Si O O O O O O O O O O O Si O O Si Si O O Hf Hf O O O Hf Hf O O O O Hf Hf O Hf O Hf Hf O O O O O O O Hf Hf O O O O O O O O O Hf Hf O O O Hf Hf O O Hf O Hf O O O O Hf O Hf Hf O Hf Hf O O O O O Hf O Hf O O O O Sr Zr O O Zr O O O O Sr O O O Sr O Sr O Zr Zr", "tags": "00001100111011010101000000110000100001011011001110101111010001100100101011122122111212212221211121221111211112211212122221222111222112221212122111111111111111111111", "positions_angstrom": [[2.664, 7.051, 7.383], [5.564, 3.476, 7.855], [6.219, 0.589, 6.885], [2.446, 10.055, 8.795], [4.022, 4.687, 12.563], [7.973, 10.447, 10.424], [6.163, 3.412, 6.354], [1.375, 8.033, 5.35], [4.542, 1.129, 15.017], [6.751, 6.532, 9.958], [9.675, 8.383, 11.434], [8.824, 4.387, 7.172], [4.771, 3.348, 10.218], [5.75, 2.544, 11.282], [7.292, 1.156, 7.997], [0.601, 5.876, 11.188], [5.41, 6.345, 5.861], [4.142, 7.1, 9.726], [6.736, 7.254, 5.551], [-0.011, 10.294, 9.777], [0.376, 8.959, 7.602], [8.032, 5.595, 7.852], [9.531, 3.603, 8.412], [0.558, 3.048, 8.434], [3.46, 4.846, 8.433], [6.916, 9.828, 6.15], [5.096, 3.435, 12.564], [7.279, 2.658, 10.345], [0.179, 8.973, 6.004], [4.008, 6.889, 5.167], [3.392, 2.081, 8.455], [5.607, 4.732, 5.537], [1.169, 4.324, 11.366], [7.649, 8.38, 6.342], [3.836, 6.4, 8.31], [9.908, 4.815, 6.032], [5.872, 1.86, 5.888], [9.515, 9.973, 11.026], [5.21, 6.528, 7.459], [1.231, 8.0, 9.877], [7.488, 9.358, 15.381], [7.77, 8.082, 7.952], [5.392, 6.941, 10.752], [9.377, 6.766, 9.54], [9.162, 8.438, 5.704], [3.307, 0.58, 7.832], [7.93, 6.781, 8.886], [4.176, 0.26, 12.473], [6.618, 8.139, 15.927], [0.934, 4.253, 5.926], [0.391, 3.709, 12.569], [4.21, 3.451, 8.718], [7.143, 1.172, 9.631], [5.648, 0.93, 10.33], [1.036, 9.34, 9.001], [3.499, 0.422, 13.941], [0.987, 2.714, 5.304], [6.598, 1.661, 12.541], [1.383, 4.032, 7.456], [1.86, 5.415, 5.293], [4.829, 0.07, 7.581], [1.017, 3.348, 9.973], [9.787, 0.392, 12.253], [2.594, 0.757, 6.377], [7.766, 3.491, 6.373], [9.006, 9.136, 15.148], [0.278, 0.039, 5.497], [2.464, 6.873, 5.763], [5.016, 5.873, 11.905], [0.528, 1.597, 7.686], [-0.001, 7.217, 10.584], [1.073, 1.298, 6.156], [4.139, 7.142, 15.988], [8.679, 1.946, 14.516], [8.644, 5.318, 19.41], [2.21, 8.964, 23.241], [0.739, 8.966, 21.847], [1.92, 5.373, 18.112], [8.71, 8.975, 21.64], [2.212, 1.962, 23.24], [8.734, 9.113, 19.484], [7.021, 10.672, 16.334], [6.807, 5.792, 18.856], [1.064, 10.715, 23.661], [1.8, 10.695, 16.372], [2.211, 5.46, 23.238], [10.127, 3.713, 22.125], [7.592, 0.457, 19.322], [7.464, 5.465, 23.225], [3.509, 7.212, 23.61], [4.874, 7.214, 22.135], [5.932, 4.053, 17.55], [3.507, 10.713, 23.616], [9.87, 3.734, 20.046], [10.047, 9.035, 18.031], [4.479, 9.082, 17.739], [8.71, 1.964, 21.643], [4.796, 10.56, 19.964], [0.742, 5.462, 21.842], [4.871, 10.714, 22.137], [3.311, 5.626, 19.572], [7.75, 3.45, 18.562], [2.253, 1.44, 14.057], [6.422, 5.593, 16.345], [3.456, 8.968, 21.655], [4.587, 7.258, 19.943], [9.636, 7.204, 19.917], [4.293, 3.749, 19.929], [1.546, 7.157, 16.238], [5.986, 8.965, 21.841], [4.875, 3.713, 22.134], [3.67, 1.836, 19.472], [1.986, 7.22, 19.847], [5.988, 1.962, 21.848], [9.684, 5.715, 17.785], [10.129, 7.214, 22.123], [3.307, 8.903, 19.588], [8.761, 7.217, 23.593], [6.318, 10.712, 23.659], [7.463, 8.965, 23.226], [8.714, 5.466, 21.64], [5.853, 7.139, 17.581], [1.064, 3.714, 23.661], [8.759, 10.717, 23.603], [3.46, 1.961, 21.654], [6.807, 3.109, 16.008], [0.936, 0.265, 18.241], [5.737, 8.283, 11.561], [7.465, 1.963, 23.231], [10.126, 10.717, 22.128], [3.508, 3.709, 23.61], [6.026, 10.482, 18.202], [8.922, 2.027, 19.419], [5.988, 5.465, 21.84], [6.319, 3.717, 23.656], [1.066, 7.211, 23.656], [2.302, 2.061, 18.064], [8.758, 3.716, 23.596], [0.663, 7.105, 18.193], [3.46, 5.46, 21.654], [2.876, 8.687, 16.226], [0.742, 1.965, 21.846], [6.32, 7.216, 23.654], [7.017, 8.6, 18.576], [4.414, 5.609, 17.908], [9.52, 3.648, 16.283], [5.98, 10.175, 12.106], [1.966, 8.858, 18.069], [5.2, 1.834, 18.112], [2.927, 5.348, 16.223], [10.039, 0.246, 20.006], [4.112, 3.653, 16.444], [2.765, 4.498, 11.591], [1.583, 3.792, 15.764], [0.057, 0.216, 14.487], [2.289, 10.714, 19.76], [3.714, 5.183, 14.055], [10.004, 1.695, 17.783], [8.989, 2.589, 12.211], [3.114, 9.399, 14.375], [5.726, 6.666, 14.276], [6.743, 9.872, 13.939], [6.75, 1.648, 14.8], [2.749, 2.216, 16.01]]}, "run_times": ["melt and quench of 2 cells with the learned potential PET-MAD, 64 runs (164 atoms): 3,184 to 4,962 s each on 4 vCPUs (AMD EPYC, Intel Xeon).", "r²SCAN relaxation, 128 runs (164 atoms): 120 to 1,260 s each on 16 vCPUs (AMD EPYC, Intel Xeon).", "HSE06 single point, 4 runs (164 atoms): 461 to 1,024 s each on 16 vCPUs (AMD EPYC, Intel Xeon)."]}